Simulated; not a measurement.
{"formula": "Sr2Ag4InGe3", "space_group": "P-4m2", "property": "electric field gradients and quadrupole couplings", "method": {"name": "r²SCAN", "program": "dft", "known_error": "In our tests on 74 crystals, 83 quadrupole couplings of various elements lay typically 10% from the measured ones, and within 25% four times in five, though small ones can be far off."}, "notes": ["The gradients are for atoms at rest. Vzz is the tensor's principal value of largest size. A coupling is the size of eQVzz/h, for the isotope's tabulated quadrupole moment Q (Stone, IAEA, INDC(NDS)-0833, 2021). A site's number counts its element's sites in the structure's order.", "Spin–orbit coupling is left out, which can move the gradients at and beside In. In our tests it moved some heavy elements' by next to nothing, and Bi's in Bi₂Se₃ by over half."], "values": {"sites": {"Sr": {"Vzz_1e21_V_per_m2": 2.38, "asymmetry": 0.51, "isotope": "87Sr", "quadrupole_coupling_size_MHz": 17.6, "highest_NQR_line_MHz": 2.86}, "Ag1": {"Vzz_1e21_V_per_m2": -0.07, "asymmetry": 0.0}, "Ag2": {"Vzz_1e21_V_per_m2": null}, "Ag3": {"Vzz_1e21_V_per_m2": -4.14, "asymmetry": 0.57}, "In": {"Vzz_1e21_V_per_m2": -9.21, "asymmetry": 0.0, "Vzz_axis": "along c", "isotope": "115In", "quadrupole_coupling_size_MHz": 172, "highest_NQR_line_MHz": 28.7}, "Ge1": {"Vzz_1e21_V_per_m2": -5.51, "asymmetry": 0.0, "isotope": "73Ge", "quadrupole_coupling_size_MHz": 26.1, "highest_NQR_line_MHz": 4.36}, "Ge2": {"Vzz_1e21_V_per_m2": 1.62, "asymmetry": 0.05, "isotope": "73Ge", "quadrupole_coupling_size_MHz": 7.68, "highest_NQR_line_MHz": 1.28}}}, "structure": {"cell": {"a": 4.445, "c": 11.383}, "sites": [["Sr", "2g", 0, 0.5, 0.2372], ["Ag", "1a", 0, 0, 0], ["Ag", "1b", 0.5, 0.5, 0], ["Ag", "2g", 0, 0.5, 0.6452], ["In", "1c", 0.5, 0.5, 0.5], ["Ge", "1d", 0, 0, 0.5], ["Ge", "2g", 0, 0.5, 0.8708]], "relaxed_in": "r²SCAN", "starting_structure": "a calculated one from the Alexandria database"}, "ground_state": {"method": "r²SCAN", "program": "dft", "energy_above_hull_meV_per_atom": 78, "magnetic_order": "none"}, "notes_on_the_results": {"notes": ["In 10²¹ V/m², Vzz comes out as +0.28 (asymmetry 0.00) at Ag2. That isn't given as a value, since it changes much with the k-points.", "By Löwdin's projections, In's p orbital along the axis of Vzz holds 0.90 electrons, and the two across it 0.65 each on average. These counts move charge from anions to cations, so they compare only between sites with like neighbours, and to about 0.03 electron. In our tests such counts followed large changes of a gradient, but not always those of about 10%.", "At Sr, Ag1, Ag3, Ge1 and Ge2, a coarser mesh of k-points may change the gradient by up to a quarter, or by 0.04 × 10²¹ V/m² where it is small."]}, "run_times": {"this_property": ["r²SCAN single point with electric field gradients (10 atoms, 1,620 k-points): 30 s on 16 vCPUs (AMD EPYC).", "r²SCAN single point with electric field gradients (10 atoms, 784 k-points): 52 s on 4 vCPUs (AMD EPYC).", "r²SCAN single point (10 atoms, 384 k-points): 48 s on 4 vCPUs (AMD EPYC).", "Together these used 15 vCPU-minutes."]}}